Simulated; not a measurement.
{"formula": "LuTiO3", "space_group": "Cc", "property": "band gap and magnetic moments under pressure", "method": {"name": "r²SCAN+U (U = 1.4 eV on Ti), from cells of slightly less and more volume with the shape and atoms relaxed, at 0 K", "program": "dft", "known_error": "In our tests of r²SCAN on nine mostly stiff crystals without moments, the gap's dE/d ln V was on average 1.0 eV from the measured one and its dE/dP 7 meV per GPa, though a soft crystal's error per GPa can be many times that, and those tests say nothing of a magnet's slopes."}, "notes": ["The remaining notes are on the crystal's structure and ground state.", "r²SCAN+U can choose the wrong magnetic order, or give one to a crystal that really has none.", "A U can give moments to a compound with one d electron that really has none, as it does the metal SrVO₃, and VO₂, whose ions really pair."], "caution": "Some of these results are doubtful; see the notes after them.", "structure": {"cell": {"a": 10.385, "b": 5.989, "c": 11.792, "beta": 90.39}, "sites": [["Lu", "4a", 0, 0.0035, 0], ["Lu", "4a", 0.1619, 0.4967, 0.4563], ["Lu", "4a", 0.328, 0.0053, 0.0021], ["Ti", "4a", 0.1852, 0.1874, 0.7325], ["Ti", "4a", 0.3307, 0.384, 0.2326], ["Ti", "4a", 0.4721, 0.1896, 0.7332], ["O", "4a", 0.0061, 0.0061, 0.7134], ["O", "4a", 0.0082, 0.347, 0.0707], ["O", "4a", 0.1553, 0.4873, 0.2599], ["O", "4a", 0.1634, 0.1467, 0.9023], ["O", "4a", 0.1647, 0.1937, 0.561], ["O", "4a", 0.317, 0.357, 0.0684], ["O", "4a", 0.3311, 0.0185, 0.2086], ["O", "4a", 0.346, 0.3199, 0.3925], ["O", "4a", 0.4795, 0.1804, 0.8968]], "relaxed_in": "r²SCAN+U (U = 1.4 eV on Ti)", "starting_structure": "a guess, made by putting other elements into another crystal's structure, and relaxing or resizing it with learned potentials"}, "values": {"gap_slope_with_pressure_meV_per_GPa": -13.9, "gap_slope_with_log_volume_eV": 2.31, "least_direct_gap_slope_with_log_volume_eV": 1.41, "log_moment_slope_with_log_volume": null, "hydrostatic_bulk_modulus_GPa": 166}, "ground_state": {"method": "r²SCAN+U", "program": "dft", "energy_above_hull_meV_per_atom": 21, "band_gap_eV": 0.87, "magnetic_order": "ferromagnetic", "kind_of_order_is_decided_in_this_method": false}, "notes_on_the_results": {"notes": ["With 2% less and more volume (steps of 0.02 in ln V), and the shape and atoms relaxed, in the same magnetic order, the pressure changes by +3.49 and −3.14 GPa, which is a bulk modulus of 166 GPa. Each 1% of volume changes a by 0.38%, b by 0.41% and c by 0.20%, and the angles too.", "The r²SCAN+U gap changes by −45 meV when squeezed and by +48 meV when stretched, so dE/d ln V is 2.31 eV and dE/dP is −13.9 meV per GPa.", "The least direct gap changes by −26 meV when squeezed and by +30 meV when stretched, so its dE/d ln V is 1.41 eV and its dE/dP is −8.5 meV per GPa.", "The integral of the spin density's size, which is 0.08 μB per atom, changes by −0.87% when squeezed and by +1.95% when stretched. Those make no single slope, as where the spin state changes. The squeezed side alone gives a d ln m/d ln V of 0.44 and the stretched side 0.98, and neither counts as a result.", "The remaining notes are on the crystal's structure and ground state.", "The crystal lies 21 meV per atom above another structure of this formula, one from the Materials Project in space group Pnma.", "The magnetic order is undecided, since the lowest states are too close to rank with confidence."]}, "run_times": {"this_property": ["r²SCAN+U relaxation in a fixed cell, 7 runs (30 atoms, 120 k-points, spin-polarised): from 99 s (2 steps) to 12 min (7 steps) on 16 vCPUs, summing to 37 min.", "r²SCAN+U single point with band energies, 3 runs (30 atoms, 120 k-points, bands at 34 k-points, spin-polarised): 82 s to 1.8 min each on 16 vCPUs (AMD EPYC), summing to 4.5 min.", "Together these used 11 vCPU-hours."]}}